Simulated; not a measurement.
{"material": "amorphous Ta₀.₉Sr₀.₁O₂.₃₅ on Si", "family": "amorphous insulators on silicon, germanium and other cubic channels", "design": {"channel": "Si", "host": "Ta", "guest": "Sr", "share": 0.1, "nitrogen": 0}, "what": "one periodic stack of amorphous Ta₀.₉Sr₀.₁O₂.₃₅ and Si(001), with two interfaces", "formula": "Sr3Ta28O89Si88", "method": "A stack is periodic, with two abrupt interfaces on Si(001), and has no native oxide, interlayer, hydrogen or fixed charge. The insulator has just enough extra anions to take the electrons of the faces' cut bonds. The insulator was melted and quenched between the faces by the learned potential PET-MAD, with every mass set to 25 u, under restraints that keep the channel whole, its back bonds free of anions, the anions apart and the film unpolarised. Then r²SCAN relaxed it for up to about eight steps at one k-point, with the channel's inner planes held, and lined up the two sides by the potentials at their atoms. The insulator's edges are medians over 6 cells of the glass alone, which PET-MAD quenched and r²SCAN relaxed. They are from PBE0 with 1/ε∞ of exact exchange, in one snapshot of PET-MAD's zero-point and 300 K vibrations. The channel's edges are HSE06's at r²SCAN's lattice, with the valence edge raised as spin–orbit coupling raises r²SCAN's. The code is our DFT code, but for the channel's lattice and spin–orbit shift and the glass's ε∞, which are VASP's.", "check_against_measurements": {"summary": "This method failed its check, against internal photoemission from one group on 12 channels and photoemission from seven groups on silicon. Between channels, a change in the insulator's conduction edge over the channel's valence edge was 0.68 eV off (root mean square), where 0.5 was allowed and predicting no change gives 0.70. A change of insulator was 0.69 eV off for electrons, against 0.64, and 0.87 for holes, against 0.92. Without silica, both were about twice as far off as predicting no change. Against internal photoemission, the conduction edges of insulators other than silica lay 0.5 eV too low on silicon, on average, and 0.5 eV too high on germanium. Barriers for holes were 0.7 eV too high on average, and Al₂O₃'s and HfO₂'s on silicon 0.9 to 2.3 eV too high. Nine of the alloy channels weren't compared, SiGe among them. The channel's gap, which the barrier for electrons subtracts, is unchecked, as are the density, the permittivity and the bonds.", "properties": {}}, "caveats": ["The potential feels no long-range field, and it sets where the ions near the interface end up, and so the interface's dipole. Melting eight pairs again in r²SCAN moved their mean barriers by up to 0.7 eV, and the standard errors leave that out.", "A stack has a gap if r²SCAN gives it over 0.3 eV at its one k-point. The others are averaged in, and the mean is unsound if they are the majority.", "By our own rule, a cell is partly crystallised if its cations' strongest Bragg peak is over half a perfect crystal's. Glassy ones have 0.15 to 0.4 of it, and some lie between.", "The hybrid's gaps of these glasses can miss those of real films by about 2 eV either way. Silica's is 9.9 eV against a measured 8.9 (Afanas'ev and Stesmans, 2000)."], "against_photoemission": "This very pair wasn't compared. In the check's Ta₂O₅ on Si, the barrier for holes is 0.53 eV above one group's measured value. This design may miss by another amount.", "this_stack": {"electron_barrier_ev": 0.449, "hole_barrier_ev": 4.167, "r2scan_gap_at_one_k_point_ev": 0.508}, "mean_of_all_stacks": {"electron_barrier_ev": 0.849, "hole_barrier_ev": 3.768, "percent_with_a_gap": 90.0}, "partly_crystallised": false, "strongest_bragg_peak_of_the_cations": 0.355, "mean_atom_of_the_channel_faces": {"bonds_to_insulator_anions": 2.0, "bonds_to_insulator_cations": 0.0, "bonds_along_the_face": 0.0, "share_with_under_four_bonds": 0.0}, "largest_force_left_ev_angstrom": 0.319, "quench_ps": 13.8, "structure_from_learned_potential": {"lattice_angstrom": [[10.88, 0.0, 0.0], [0.0, 10.88, 0.0], [0.0, 0.0, 31.426]], "sites_fractional": [["Si", 0.9612, 0.9728, 0.4383], ["Si", 0.2736, 0.2808, 0.4396], ["Si", 0.02, 0.5126, 0.4307], ["Si", 0.2304, 0.7149, 0.429], ["Si", 0.5247, 0.0203, 0.4277], ["Si", 0.7195, 0.2349, 0.4423], ["Si", 0.485, 0.4874, 0.4397], ["Si", 0.7536, 0.7702, 0.4253], ["Si", 0.1308, 0.3703, 0.3905], ["Si", 0.3711, 0.1326, 0.3927], ["Si", 0.1187, 0.8744, 0.3947], ["Si", 0.3811, 0.6183, 0.3892], ["Si", 0.6234, 0.3749, 0.3938], ["Si", 0.8689, 0.1305, 0.3955], ["Si", 0.6261, 0.8839, 0.3823], ["Si", 0.8737, 0.6229, 0.3896], ["Si", 0.9995, 0.2464, 0.3489], ["Si", 0.2466, 0.0011, 0.3497], ["Si", 0.0003, 0.7508, 0.347], ["Si", 0.2508, 0.4978, 0.3459], ["Si", 0.4988, 0.2525, 0.3477], ["Si", 0.7582, 0.0089, 0.345], ["Si", 0.4989, 0.7486, 0.3454], ["Si", 0.7464, 0.4971, 0.3478], ["Si", 0.125, 0.125, 0.3029], ["Si", 0.375, 0.375, 0.3029], ["Si", 0.125, 0.625, 0.3029], ["Si", 0.375, 0.875, 0.3029], ["Si", 0.625, 0.125, 0.3029], ["Si", 0.875, 0.375, 0.3029], ["Si", 0.625, 0.625, 0.3029], ["Si", 0.875, 0.875, 0.3029], ["Si", 0.0, 0.0, 0.2596], ["Si", 0.25, 0.25, 0.2596], ["Si", 0.0, 0.5, 0.2596], ["Si", 0.25, 0.75, 0.2596], ["Si", 0.5, 0.0, 0.2596], ["Si", 0.75, 0.25, 0.2596], ["Si", 0.5, 0.5, 0.2596], ["Si", 0.75, 0.75, 0.2596], ["Si", 0.125, 0.375, 0.2164], ["Si", 0.375, 0.125, 0.2164], ["Si", 0.125, 0.875, 0.2164], ["Si", 0.375, 0.625, 0.2164], ["Si", 0.625, 0.375, 0.2164], ["Si", 0.875, 0.125, 0.2164], ["Si", 0.625, 0.875, 0.2164], ["Si", 0.875, 0.625, 0.2164], ["Si", 0.0, 0.25, 0.1731], ["Si", 0.25, 0.0, 0.1731], ["Si", 0.0, 0.75, 0.1731], ["Si", 0.25, 0.5, 0.1731], ["Si", 0.5, 0.25, 0.1731], ["Si", 0.75, 0.0, 0.1731], ["Si", 0.5, 0.75, 0.1731], ["Si", 0.75, 0.5, 0.1731], ["Si", 0.125, 0.125, 0.1298], ["Si", 0.375, 0.375, 0.1298], ["Si", 0.125, 0.625, 0.1298], ["Si", 0.375, 0.875, 0.1298], ["Si", 0.625, 0.125, 0.1298], ["Si", 0.875, 0.375, 0.1298], ["Si", 0.625, 0.625, 0.1298], ["Si", 0.875, 0.875, 0.1298], ["Si", 0.9962, 0.0048, 0.0876], ["Si", 0.2519, 0.2475, 0.0865], ["Si", 0.0013, 0.4986, 0.0852], ["Si", 0.2493, 0.7505, 0.0856], ["Si", 0.4991, 0.0006, 0.0851], ["Si", 0.749, 0.2505, 0.0861], ["Si", 0.4923, 0.5055, 0.0886], ["Si", 0.7515, 0.7489, 0.0873], ["Si", 0.1281, 0.3706, 0.0428], ["Si", 0.3742, 0.1249, 0.0408], ["Si", 0.1214, 0.8804, 0.0456], ["Si", 0.3725, 0.6243, 0.0416], ["Si", 0.6135, 0.3769, 0.0481], ["Si", 0.8744, 0.1274, 0.0419], ["Si", 0.6266, 0.8721, 0.0441], ["Si", 0.8746, 0.6251, 0.0429], ["Si", 0.0216, 0.2298, 0.9985], ["Si", 0.2234, 0.0189, 0.0], ["Si", 0.9809, 0.7753, 0.0025], ["Si", 0.2714, 0.4734, 0.999], ["Si", 0.4832, 0.2734, 0.0], ["Si", 0.7713, 0.9759, 0.0016], ["Si", 0.5216, 0.7298, 0.0005], ["Si", 0.7169, 0.5187, 0.0069], ["O", 0.9554, 0.8529, 0.6786], ["Ta", 0.6199, 0.6716, 0.5181], ["Ta", 0.5996, 0.3831, 0.8538], ["O", 0.0635, 0.9185, 0.7952], ["Ta", 0.2228, 0.6507, 0.588], ["O", 0.2708, 0.8002, 0.5617], ["O", 0.9909, 0.196, 0.6717], ["O", 0.7133, 0.0266, 0.9576], ["O", 0.4296, 0.3976, 0.7514], ["O", 0.9856, 0.4734, 0.4803], ["O", 0.2117, 0.2434, 0.4831], ["Ta", 0.9428, 0.3293, 0.6242], ["O", 0.8226, 0.576, 0.7447], ["O", 0.9361, 0.3557, 0.8639], ["O", 0.7284, 0.8076, 0.5334], ["Sr", 0.1475, 0.111, 0.5319], ["Ta", 0.3333, 0.9742, 0.694], ["O", 0.7113, 0.0922, 0.7302], ["O", 0.6124, 0.3209, 0.7107], ["O", 0.3555, 0.5456, 0.6919], ["O", 0.4793, 0.8671, 0.7019], ["O", 0.8687, 0.3227, 0.7356], ["O", 0.4808, 0.0138, 0.9119], ["O", 0.1221, 0.1233, 0.9858], ["O", 0.4651, 0.4874, 0.8466], ["Ta", 0.3659, 0.8672, 0.9144], ["O", 0.4484, 0.0844, 0.7213], ["O", 0.9695, 0.2895, 0.9545], ["O", 0.5817, 0.2067, 0.5732], ["O", 0.932, 0.4159, 0.5721], ["O", 0.2715, 0.7194, 0.9108], ["O", 0.4923, 0.7882, 0.5384], ["O", 0.2987, 0.7312, 0.4751], ["Ta", 0.0986, 0.3909, 0.8295], ["O", 0.7631, 0.4288, 0.9693], ["O", 0.196, 0.0895, 0.7032], ["O", 0.3832, 0.3809, 0.4526], ["O", 0.0547, 0.7314, 0.9611], ["O", 0.6631, 0.7102, 0.4603], ["O", 0.6157, 0.6255, 0.6959], ["Ta", 0.8559, 0.8584, 0.6334], ["O", 0.5391, 0.6104, 0.777], ["O", 0.9532, 0.7263, 0.5136], ["Ta", 0.0879, 0.9075, 0.852], ["Ta", 0.343, 0.8825, 0.5014], ["O", 0.5582, 0.2186, 0.9596], ["O", 0.7853, 0.2093, 0.8958], ["O", 0.206, 0.6842, 0.6466], ["O", 0.3369, 0.9691, 0.6356], ["O", 0.71, 0.7528, 0.8106], ["O", 0.2597, 0.4016, 0.8089], ["O", 0.8755, 0.8746, 0.9883], ["O", 0.5976, 0.5894, 0.5745], ["Ta", 0.8656, 0.3986, 0.9216], ["O", 0.5381, 0.461, 0.6404], ["O", 0.9182, 0.4497, 0.6657], ["O", 0.7144, 0.4548, 0.888], ["Ta", 0.7023, 0.1036, 0.5883], ["O", 0.4692, 0.7936, 0.9581], ["O", 0.3247, 0.5258, 0.5772], ["O", 0.9832, 0.9979, 0.4902], ["O", 0.0682, 0.6057, 0.5694], ["Ta", 0.7232, 0.2583, 0.7514], ["O", 0.7703, 0.5689, 0.5243], ["Sr", 0.4904, 0.3934, 0.5506], ["Ta", 0.1567, 0.2473, 0.6772], ["O", 0.9537, 0.5384, 0.9241], ["O", 0.3685, 0.0053, 0.5495], ["O", 0.6231, 0.1175, 0.4477], ["O", 0.5225, 0.5405, 0.488], ["O", 0.8087, 0.2297, 0.6126], ["O", 0.9474, 0.8809, 0.5817], ["O", 0.1217, 0.299, 0.6186], ["Ta", 0.2329, 0.6646, 0.7071], ["O", 0.0719, 0.6153, 0.7162], ["O", 0.0531, 0.7511, 0.8723], ["O", 0.489, 0.7991, 0.8697], ["O", 0.2198, 0.9712, 0.481], ["O", 0.1371, 0.5025, 0.8728], ["O", 0.2414, 0.8386, 0.7155], ["Ta", 0.5893, 0.6327, 0.6333], ["O", 0.6929, 0.9879, 0.8694], ["O", 0.2016, 0.5245, 0.9576], ["O", 0.9726, 0.026, 0.8734], ["O", 0.7047, 0.8395, 0.7323], ["Ta", 0.9371, 0.5507, 0.5302], ["O", 0.8451, 0.8712, 0.4516], ["Ta", 0.583, 0.9707, 0.7345], ["O", 0.4731, 0.9357, 0.4666], ["Ta", 0.8797, 0.8815, 0.5243], ["O", 0.1181, 0.3714, 0.7142], ["O", 0.7757, 0.0042, 0.6403], ["O", 0.341, 0.2875, 0.6704], ["Ta", 0.6795, 0.6723, 0.7497], ["O", 0.0724, 0.2161, 0.8283], ["Ta", 0.6199, 0.1099, 0.9155], ["Ta", 0.4559, 0.3984, 0.6897], ["O", 0.2728, 0.9507, 0.9577], ["O", 0.4598, 0.7404, 0.6257], ["O", 0.0142, 0.4661, 0.7854], ["Ta", 0.1207, 0.6302, 0.9162], ["O", 0.662, 0.3513, 0.799], ["O", 0.7902, 0.0403, 0.5431], ["O", 0.5479, 0.2349, 0.8741], ["O", 0.3789, 0.3743, 0.9847], ["Sr", 0.9748, 0.0106, 0.7316], ["Ta", 0.964, 0.4796, 0.7268], ["Ta", 0.6134, 0.8675, 0.8387], ["O", 0.7539, 0.3016, 0.4843], ["Ta", 0.3879, 0.5142, 0.7906], ["O", 0.2828, 0.6331, 0.7673], ["Ta", 0.9064, 0.1756, 0.8517], ["Ta", 0.4367, 0.8923, 0.5889], ["O", 0.5835, 0.967, 0.5989], ["O", 0.7432, 0.7235, 0.6311], ["O", 0.6231, 0.6235, 0.988], ["O", 0.8215, 0.1606, 0.8013], ["O", 0.1235, 0.6166, 0.4398], ["O", 0.5405, 0.9521, 0.7919], ["O", 0.2512, 0.9337, 0.8691]]}, "structure_after_r2scan": {"lattice_angstrom": [[10.88, 0.0, 0.0], [0.0, 10.88, 0.0], [0.0, 0.0, 31.426]], "sites_fractional": [["Si", 0.9669, 0.9674, 0.4389], ["Si", 0.2739, 0.2759, 0.4363], ["Si", 0.0223, 0.5118, 0.4272], ["Si", 0.2301, 0.7115, 0.4282], ["Si", 0.5238, 0.0147, 0.4262], ["Si", 0.7121, 0.2336, 0.4419], ["Si", 0.4827, 0.4813, 0.4345], ["Si", 0.7606, 0.7693, 0.4229], ["Si", 0.133, 0.3695, 0.3887], ["Si", 0.3718, 0.128, 0.3915], ["Si", 0.1221, 0.8739, 0.3948], ["Si", 0.3799, 0.6184, 0.3877], ["Si", 0.6246, 0.3723, 0.392], ["Si", 0.8713, 0.1298, 0.3987], ["Si", 0.6299, 0.8835, 0.3814], ["Si", 0.8755, 0.6207, 0.3876], ["Si", 0.9983, 0.2452, 0.3489], ["Si", 0.2469, 0.9999, 0.3486], ["Si", 0.002, 0.7516, 0.3466], ["Si", 0.251, 0.4981, 0.3446], ["Si", 0.4986, 0.2504, 0.3468], ["Si", 0.7608, 0.0119, 0.3452], ["Si", 0.5002, 0.7492, 0.345], ["Si", 0.7462, 0.4961, 0.3466], ["Si", 0.125, 0.125, 0.3029], ["Si", 0.375, 0.375, 0.3029], ["Si", 0.125, 0.625, 0.3029], ["Si", 0.375, 0.875, 0.3029], ["Si", 0.625, 0.125, 0.3029], ["Si", 0.875, 0.375, 0.3029], ["Si", 0.625, 0.625, 0.3029], ["Si", 0.875, 0.875, 0.3029], ["Si", 0.0, 0.0, 0.2596], ["Si", 0.25, 0.25, 0.2596], ["Si", 0.0, 0.5, 0.2596], ["Si", 0.25, 0.75, 0.2596], ["Si", 0.5, 0.0, 0.2596], ["Si", 0.75, 0.25, 0.2596], ["Si", 0.5, 0.5, 0.2596], ["Si", 0.75, 0.75, 0.2596], ["Si", 0.125, 0.375, 0.2164], ["Si", 0.375, 0.125, 0.2164], ["Si", 0.125, 0.875, 0.2164], ["Si", 0.375, 0.625, 0.2164], ["Si", 0.625, 0.375, 0.2164], ["Si", 0.875, 0.125, 0.2164], ["Si", 0.625, 0.875, 0.2164], ["Si", 0.875, 0.625, 0.2164], ["Si", 0.0, 0.25, 0.1731], ["Si", 0.25, 0.0, 0.1731], ["Si", 0.0, 0.75, 0.1731], ["Si", 0.25, 0.5, 0.1731], ["Si", 0.5, 0.25, 0.1731], ["Si", 0.75, 0.0, 0.1731], ["Si", 0.5, 0.75, 0.1731], ["Si", 0.75, 0.5, 0.1731], ["Si", 0.125, 0.125, 0.1298], ["Si", 0.375, 0.375, 0.1298], ["Si", 0.125, 0.625, 0.1298], ["Si", 0.375, 0.875, 0.1298], ["Si", 0.625, 0.125, 0.1298], ["Si", 0.875, 0.375, 0.1298], ["Si", 0.625, 0.625, 0.1298], ["Si", 0.875, 0.875, 0.1298], ["Si", 0.9982, 0.0034, 0.0873], ["Si", 0.2524, 0.2471, 0.0863], ["Si", 0.0018, 0.4982, 0.0852], ["Si", 0.2502, 0.7501, 0.0855], ["Si", 0.5, 0.9999, 0.0851], ["Si", 0.7502, 0.2498, 0.0861], ["Si", 0.4936, 0.5047, 0.0881], ["Si", 0.7518, 0.7486, 0.0871], ["Si", 0.1285, 0.3707, 0.0424], ["Si", 0.3757, 0.1242, 0.0403], ["Si", 0.1236, 0.8794, 0.0446], ["Si", 0.3737, 0.6253, 0.0408], ["Si", 0.6163, 0.3765, 0.0475], ["Si", 0.8766, 0.1273, 0.0415], ["Si", 0.627, 0.8721, 0.0433], ["Si", 0.8767, 0.6252, 0.0424], ["Si", 0.0253, 0.228, 0.9984], ["Si", 0.2253, 0.019, 0.9995], ["Si", 0.9824, 0.7749, 0.0019], ["Si", 0.2733, 0.4727, 0.9995], ["Si", 0.4834, 0.2748, 0.0004], ["Si", 0.7752, 0.974, 0.0022], ["Si", 0.5244, 0.7288, 0.9997], ["Si", 0.7189, 0.5199, 0.0067], ["O", 0.9551, 0.8456, 0.6792], ["Ta", 0.6326, 0.6549, 0.512], ["Ta", 0.6073, 0.3784, 0.8513], ["O", 0.0754, 0.9174, 0.7939], ["Ta", 0.2575, 0.6065, 0.5778], ["O", 0.2933, 0.7713, 0.5609], ["O", 0.0186, 0.1777, 0.67], ["O", 0.716, 0.0276, 0.9583], ["O", 0.4409, 0.3784, 0.7469], ["O", 0.9805, 0.4597, 0.4749], ["O", 0.2109, 0.2353, 0.4796], ["Ta", 0.9633, 0.3265, 0.6219], ["O", 0.826, 0.5713, 0.7419], ["O", 0.9451, 0.3531, 0.8638], ["O", 0.7384, 0.7956, 0.5274], ["Sr", 0.1587, 0.1086, 0.531], ["Ta", 0.349, 0.9496, 0.6933], ["O", 0.74, 0.0715, 0.735], ["O", 0.6308, 0.2965, 0.7107], ["O", 0.3765, 0.5197, 0.6833], ["O", 0.4537, 0.8518, 0.7309], ["O", 0.8869, 0.3057, 0.7368], ["O", 0.4858, 0.0147, 0.9125], ["O", 0.1249, 0.1225, 0.9835], ["O", 0.4708, 0.4781, 0.8413], ["Ta", 0.37, 0.8669, 0.914], ["O", 0.5012, 0.0522, 0.6982], ["O", 0.973, 0.2902, 0.9543], ["O", 0.6004, 0.1891, 0.584], ["O", 0.937, 0.4344, 0.5758], ["O", 0.2755, 0.7193, 0.91], ["O", 0.5084, 0.77, 0.5352], ["O", 0.3043, 0.722, 0.4736], ["Ta", 0.1063, 0.3867, 0.8299], ["O", 0.7658, 0.4337, 0.9677], ["O", 0.2273, 0.0751, 0.7031], ["O", 0.3846, 0.3744, 0.4497], ["O", 0.0551, 0.7306, 0.9595], ["O", 0.664, 0.7069, 0.4553], ["O", 0.6172, 0.5966, 0.6923], ["Ta", 0.8405, 0.8509, 0.6391], ["O", 0.5521, 0.5933, 0.7734], ["O", 0.9694, 0.7194, 0.5219], ["Ta", 0.0945, 0.9034, 0.8509], ["Ta", 0.3507, 0.8691, 0.5016], ["O", 0.5589, 0.2223, 0.9591], ["O", 0.7935, 0.2103, 0.8975], ["O", 0.2054, 0.6118, 0.6357], ["O", 0.3697, 0.9358, 0.6359], ["O", 0.6903, 0.7897, 0.7946], ["O", 0.2649, 0.3924, 0.8053], ["O", 0.8776, 0.8736, 0.9865], ["O", 0.6195, 0.5682, 0.5691], ["Ta", 0.8682, 0.3972, 0.9213], ["O", 0.5718, 0.4287, 0.6366], ["O", 0.9192, 0.4288, 0.6671], ["O", 0.7218, 0.4532, 0.8848], ["Ta", 0.7251, 0.0862, 0.5906], ["O", 0.4754, 0.7899, 0.9557], ["O", 0.3775, 0.498, 0.5699], ["O", 0.9908, 0.9893, 0.4912], ["O", 0.128, 0.5492, 0.5456], ["Ta", 0.7404, 0.2404, 0.7528], ["O", 0.7857, 0.5623, 0.5158], ["Sr", 0.5514, 0.3562, 0.5363], ["Ta", 0.1777, 0.2384, 0.6766], ["O", 0.9595, 0.5364, 0.9216], ["O", 0.3834, 0.984, 0.5517], ["O", 0.6181, 0.1144, 0.4466], ["O", 0.531, 0.5319, 0.4821], ["O", 0.859, 0.2048, 0.6023], ["O", 0.9269, 0.8771, 0.5871], ["O", 0.1393, 0.3045, 0.6189], ["Ta", 0.239, 0.631, 0.6959], ["O", 0.074, 0.5986, 0.7101], ["O", 0.0608, 0.7458, 0.87], ["O", 0.4833, 0.8178, 0.8628], ["O", 0.2263, 0.9602, 0.4836], ["O", 0.1477, 0.4996, 0.8716], ["O", 0.2465, 0.802, 0.6956], ["Ta", 0.6063, 0.6019, 0.6274], ["O", 0.6975, 0.9914, 0.8692], ["O", 0.2039, 0.5239, 0.9574], ["O", 0.98, 0.0186, 0.8747], ["O", 0.6973, 0.824, 0.711], ["Ta", 0.955, 0.5436, 0.5257], ["O", 0.8551, 0.8613, 0.4518], ["Ta", 0.5989, 0.9574, 0.7343], ["O", 0.4747, 0.9292, 0.4656], ["Ta", 0.884, 0.8767, 0.526], ["O", 0.1335, 0.3615, 0.7126], ["O", 0.7752, 0.0085, 0.6463], ["O", 0.3615, 0.267, 0.6669], ["Ta", 0.6776, 0.6647, 0.7425], ["O", 0.0838, 0.2112, 0.831], ["Ta", 0.6234, 0.112, 0.9169], ["Ta", 0.4792, 0.3772, 0.6852], ["O", 0.2768, 0.9495, 0.957], ["O", 0.4768, 0.7127, 0.623], ["O", 0.0217, 0.4614, 0.7845], ["Ta", 0.1246, 0.6282, 0.9162], ["O", 0.6737, 0.3406, 0.7976], ["O", 0.7913, 0.0315, 0.5394], ["O", 0.5568, 0.2314, 0.8725], ["O", 0.3798, 0.3743, 0.9838], ["Sr", 0.9882, 0.0086, 0.7307], ["Ta", 0.9662, 0.4709, 0.727], ["Ta", 0.6078, 0.8928, 0.8339], ["O", 0.7179, 0.2972, 0.4871], ["Ta", 0.3948, 0.4964, 0.7848], ["O", 0.2934, 0.6086, 0.7559], ["Ta", 0.9173, 0.1712, 0.8547], ["Ta", 0.4623, 0.8669, 0.5868], ["O", 0.6169, 0.9317, 0.5951], ["O", 0.7542, 0.6979, 0.63], ["O", 0.6252, 0.6227, 0.9866], ["O", 0.8342, 0.1541, 0.8044], ["O", 0.119, 0.6189, 0.4411], ["O", 0.5526, 0.0041, 0.7911], ["O", 0.2543, 0.9342, 0.8687]]}, "definitions": "The barrier for holes is the channel's valence edge less the insulator's, and that for electrons is the insulator's conduction edge less the channel's. By our own rule, the glass's valence edge passes over one filled level for every 20 anions, which in oxides usually puts it 0.2 to 0.7 eV under the highest, and with nitrogen can put it further. Its conduction edge passes over up to as many empty levels that are spread over fewer than ten atoms.", "run_times": ["r²SCAN and HSE06 on the channel's crystal in our DFT code (8 atoms): 26 s on 16 vCPUs (Intel Xeon).", "melt, quench and vibrations of the glass with PET-MAD, 6 runs (97 atoms): 2,061 to 2,220 s each on 4 vCPUs (AMD EPYC).", "r²SCAN relaxation of the glass in our DFT code, 6 runs (97 atoms): 237 to 556 s each on 16 vCPUs (AMD EPYC, Intel Xeon).", "levels of the glass in our DFT code, once with HSE06 and twice with dielectric-dependent PBE0, 6 runs (97 atoms): 220 to 418 s each on 16 vCPUs (AMD EPYC, Intel Xeon).", "melt and quench of the insulator on the channel with PET-MAD, 10 runs (208 atoms): 887 to 1,554 s each on 16 vCPUs (AMD EPYC).", "r²SCAN relaxation of the stack in our DFT code, 10 runs (208 atoms): 85 to 302 s each on 16 vCPUs (AMD EPYC)."]}